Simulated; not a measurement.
{"series": "Core levels of monoclinic HfO₂(001)", "what_changes": "how the surface is ended", "about": "These values are gathered from the members' own records, and the series may have further members that aren't given here. A pair of members is compared in the methods that have both. The methods disagree on it if two put it in opposite orders, each by more than any stated margin, and it's otherwise too close to tell if one is within that margin. Signs are counted likewise. A percentage is null where the mean size is within the margin. Agreement between methods doesn't show that they're right.", "quantities": [{"quantity": "shift from the substrate's own line, of a top atom of the substrate's anion, in eV", "methods_and_checks": ["Plane-wave PAW DFT in VASP 6.6.1, as the difference of total energies with and without a core hole, corrected on a surface for the hole's periodic images. Each functional takes the same structure, which r²SCAN+rVV10 in our DFT code relaxed, mostly from a learned potential's proposal. Each element's binding energies are tied to one measured line, so the functionals' agreement on their size shows little, and it's their changes between members that test them. The runs have a frozen core, and on our test molecules r²SCAN's 2p shifts of Al, Si, P and S were on average 6 to 7% larger than all-electron PySCF's, by up to 0.6 eV, and some metals' were off by as large a share or more. A small shift whose initial- and final-state parts nearly cancel can be off by a larger one. A member with unlike atoms of an element gives the sort that its note names. Unless the quantity names an element, that atom can be of another element from one member to the next, as the one that binds comes first. Outside metals each face has its own zero, its vacuum level, so a change of binding energy between faces includes that of their potentials, and spectra wouldn't show it as it stands. Members can differ in their site and coverage, and their own records have the known errors."], "members": [{"member": "bare monoclinic HfO₂(001)", "note": "1s of O bonded to 2 Hf; its sort is unchecked against measurements", "r²SCAN": -0.9, "HSE06": -0.94, "PBEsol": -0.9}, {"member": "fluorinated monoclinic HfO₂(001), with 7.6 bridging F per nm²", "note": "1s of O bonded to 2 Hf; its sort is unchecked against measurements", "r²SCAN": -0.76, "HSE06": -0.79, "PBEsol": -0.72}, {"member": "aminated monoclinic HfO₂(001), with 3.8 bridging NH₂ and 3.8 bridging OH per nm²", "note": "1s of O bonded to H and 2 Hf; its sort is unchecked against measurements", "r²SCAN": 1.03, "HSE06": 1.02, "PBEsol": 0.93}, {"member": "hydroxylated monoclinic HfO₂(001), with 7.6 bridging OH per nm²", "note": "1s of O bonded to H and 2 Hf; only the highest 4 of the 8 such atoms; its sort is unchecked against measurements", "r²SCAN": 1.15, "HSE06": 1.15, "PBEsol": 1.08}], "agreement": {"margin": 0.1, "all methods": {"on_each_member's_sign": {"agree": 4, "disagree": 0}, "on_each_pair's_order": {"agree": 6, "disagree": 0}}, "HSE06 against r²SCAN": {"on_each_member's_sign": {"agree": 4, "disagree": 0}, "on_each_pair's_order": {"agree": 6, "disagree": 0}, "mean_difference": -0.02, "mean_absolute_difference_as_percent_of_the_mean_size": 2.1, "mean_absolute_difference_in_changes_between_members_as_percent_of_their_mean_size": 1.8}, "PBEsol against r²SCAN": {"on_each_member's_sign": {"agree": 4, "disagree": 0}, "on_each_pair's_order": {"agree": 6, "disagree": 0}, "mean_difference": -0.0325, "mean_absolute_difference_as_percent_of_the_mean_size": 5.5, "mean_absolute_difference_in_changes_between_members_as_percent_of_their_mean_size": 6.2}}}, {"quantity": "shift from the substrate's own line, of a top atom of the substrate's cation, metal or semiconductor, in eV", "methods_and_checks": ["Plane-wave PAW DFT in VASP 6.6.1, as the difference of total energies with and without a core hole, corrected on a surface for the hole's periodic images. Each functional takes the same structure, which r²SCAN+rVV10 in our DFT code relaxed, mostly from a learned potential's proposal. Each element's binding energies are tied to one measured line, so the functionals' agreement on their size shows little, and it's their changes between members that test them. The runs have a frozen core, and on our test molecules r²SCAN's 2p shifts of Al, Si, P and S were on average 6 to 7% larger than all-electron PySCF's, by up to 0.6 eV, and some metals' were off by as large a share or more. A small shift whose initial- and final-state parts nearly cancel can be off by a larger one. A member with unlike atoms of an element gives the sort that its note names. Unless the quantity names an element, that atom can be of another element from one member to the next, as the one that binds comes first. Outside metals each face has its own zero, its vacuum level, so a change of binding energy between faces includes that of their potentials, and spectra wouldn't show it as it stands. Members can differ in their site and coverage, and their own records have the known errors."], "members": [{"member": "bare monoclinic HfO₂(001)", "note": "4f7/2 of Hf bonded to 5 O; its sort is unchecked against measurements", "r²SCAN": 0.03, "HSE06": 0.05, "PBEsol": 0.06}, {"member": "fluorinated monoclinic HfO₂(001), with 7.6 bridging F per nm²", "note": "4f7/2 of Hf bonded to 4 O and 2 F; its sort is unchecked against measurements", "r²SCAN": 0.17, "HSE06": 0.18, "PBEsol": 0.19}, {"member": "aminated monoclinic HfO₂(001), with 3.8 bridging NH₂ and 3.8 bridging OH per nm²", "note": "4f7/2 of Hf bonded to 5 O and N; its sort is unchecked against measurements", "r²SCAN": -0.2, "HSE06": -0.2, "PBEsol": -0.16}, {"member": "hydroxylated monoclinic HfO₂(001), with 7.6 bridging OH per nm²", "note": "4f7/2 of Hf bonded to 6 O; its sort is unchecked against measurements", "r²SCAN": -0.01, "HSE06": -0.01, "PBEsol": 0.02}], "agreement": {"margin": 0.1, "all methods": {"on_each_member's_sign": {"agree": 2, "disagree": 0, "too_close_to_tell": 2}, "on_each_pair's_order": {"agree": 5, "disagree": 0, "too_close_to_tell": 1}}, "HSE06 against r²SCAN": {"on_each_member's_sign": {"agree": 2, "disagree": 0, "too_close_to_tell": 2}, "on_each_pair's_order": {"agree": 5, "disagree": 0, "too_close_to_tell": 1}, "mean_difference": 0.0075, "mean_absolute_difference_as_percent_of_the_mean_size": 7.3, "mean_absolute_difference_in_changes_between_members_as_percent_of_their_mean_size": 6.1}, "PBEsol against r²SCAN": {"on_each_member's_sign": {"agree": 2, "disagree": 0, "too_close_to_tell": 2}, "on_each_pair's_order": {"agree": 5, "disagree": 0, "too_close_to_tell": 1}, "mean_difference": 0.03, "mean_absolute_difference_as_percent_of_the_mean_size": 29.3, "mean_absolute_difference_in_changes_between_members_as_percent_of_their_mean_size": 5.2}}}]}